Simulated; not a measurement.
{"reaction": "WO(NEt2)4 → WO(NEt2)3 + NEt2", "what": "Loss of NEt2 from tetrakis(diethylamido)oxotungsten as a radical, in the gas", "ligands": {"NEt2": "diethylamido"}, "about": "Each species is calculated as one uncharged molecule in vacuum, in its lowest form found, whatever its form in a real solid, liquid or vapour. Molecules are chosen to fill series, and some have never been made.", "series": ["Loss of X from W(O)X4 as a radical, in the gas"], "method": {"program": "The DFT code, in Gaussian basis sets, with all electrons and scalar relativity (X2C).", "structures": "Shapes, conformers and spins were searched with the learned potential OrbMol-v2. The lowest few of each spin were then relaxed in PBE0-D3(BJ), which also gave the harmonic vibrations. That used x2c-TZVPPall on C and H, and the energies' basis on other atoms.", "energies": "Single points on those structures, each with a search for lower electronic states, in x2c-TZVPPall (quadruple zeta from K on) with added diffuse functions, and with no counterpoise correction. Open shells are unrestricted, and so is a singlet where that lowers it. Each species has the spin that is lowest in ωB97M-V, which is the main method. ωB97M(2) is a double hybrid. Its second-order term can fail badly for a partly filled d shell, above all in the first row.", "thermal_terms": "An ideal gas at 1 bar, of rigid rotors with PBE0-D3(BJ)'s unscaled harmonic vibrations. The entropy of modes under about 100 cm⁻¹ is damped by Grimme's formula. Only one conformer counts, so entropies and free energies of floppy molecules are rough. All the methods share these terms, and the spin–orbit shift.", "charges_and_bond_orders": "Intrinsic charges and spin populations come from the DFT code's own form of intrinsic atomic orbitals, and bond orders are Wiberg–Mayer indices in similar orbitals.", "spin_orbit_coupling": "Its shift is that of self-consistent two-component PBE0, in a triple-zeta basis with spin–orbit core potentials on heavy atoms. A light degenerate radical has its first-order lowering instead, and a free F, Cl or Br atom has its hydride's shift plus that lowering (an atom's from the DFT code's built-in PBE atom)."}, "check_against_measurements": "This reaction counts as unchecked, as the check had too few cases like it. On 30 measured transition metals' bond enthalpies (nearly all to F, Cl or methyl, and none of them to Zr or Hf), ωB97M-V is off by a mean of 18 kJ/mol (4.8%), and passes the marks that were set beforehand.", "check_of_the_search": "Of 139 random reactions that were searched again, with 2.5 times the effort and other random starts, 0 of 263 species and 2 of 32 saddles came out over 4 kJ/mol lower. The largest fall in a barrier was 41 kJ/mol (13%). The reaction enthalpies moved by a mean of 0.1 kJ/mol (0.04%). That leaves out 1 whose repeat hadn't ended.", "products_less_reactants": {"enthalpy_at_298_K_kJ_per_mol": {"ωB97M-V": 228.3, "PBE0-D3(BJ)": 225.6, "r²SCAN-D4": 235.5, "ωB97M(2)": 260.1}, "agreement": "The 4 values agree on its sign. They span 34 kJ/mol, or 15% of ωB97M-V's.", "its_parts_kJ_per_mol": {"ωB97M-V electronic energy": 244.5, "spin–orbit shift": -0.9, "PBE0-D3(BJ) zero-point energy": -21.6, "heating to 298 K": 6.2}, "PBE0-D3(BJ)_entropy_at_298_K_J_per_mol_K": 266, "ωB97M-V_Gibbs_energy_at_1_bar_kJ_per_mol": {"298 K": 149, "500 K": 97, "700 K": 47}, "D3(BJ)_dispersion's_part_of_PBE0's_value_kJ_per_mol": 48.7}, "the_broken_bond_in_PBE0-D3(BJ)": {"ligand": "NEt2", "distances_Å": {"W–N": 1.997}, "bond_order": 0.88, "relaxed_force_constant_N_per_m": 304, "ligand's_intrinsic_charge_e": -0.26, "ligand's_Bader_charge_e": -0.45, "electronic_energy_to_part_the_unrelaxed_fragments_kJ_per_mol": 364, "their_relaxation_afterwards_kJ_per_mol": {"the rest": -108, "the ligand": -14}}, "ceilings_on_the_rate": {"method": "A rough ceiling, as no path was searched: the equilibrium constant, times the rate at which the two products would rejoin if every collision of hard spheres 5 Å across did so, and at most kT/h. A barrier to rejoining, a change of spin or the need to line up makes the real rate lower, perhaps by powers of ten. It's the forward rate alone, in the high-pressure limit, so a small molecule at a reactor's pressure can be far slower, and a surface far faster. The rates aren't checked against measurements, and an error of 10 kJ/mol changes one 8-fold at 300 °C. The methods share their entropies, whose error can be tenfold too, and isn't in the spread.", "200 °C": {"log10_of_the_rate_per_s": {"ωB97M-V": -1.8, "PBE0-D3(BJ)": -1.5, "r²SCAN-D4": -2.6, "ωB97M(2)": -5.3}, "spread_across_methods_in_powers_of_ten": 3.8, "in_ωB97M-V": {"set_by": "the products' parting", "ΔH_kJ_per_mol": 227, "log10_of_the_prefactor_of_exp(−ΔH/RT)_per_s": 23.3}}, "300 °C": {"log10_of_the_rate_per_s": {"ωB97M-V": 2.4, "PBE0-D3(BJ)": 2.7, "r²SCAN-D4": 1.8, "ωB97M(2)": -0.5}, "spread_across_methods_in_powers_of_ten": 3.1, "in_ωB97M-V": {"set_by": "the products' parting", "ΔH_kJ_per_mol": 226, "log10_of_the_prefactor_of_exp(−ΔH/RT)_per_s": 23.1}}, "400 °C": {"log10_of_the_rate_per_s": {"ωB97M-V": 5.4, "PBE0-D3(BJ)": 5.6, "r²SCAN-D4": 4.9, "ωB97M(2)": 2.9}, "spread_across_methods_in_powers_of_ten": 2.7, "in_ωB97M-V": {"set_by": "the products' parting", "ΔH_kJ_per_mol": 225, "log10_of_the_prefactor_of_exp(−ΔH/RT)_per_s": 22.9}}}, "species": [{"species": "WO(NEt2)4", "name": "tetrakis(diethylamido)oxotungsten", "formula": "C16H40N4OW", "spin": "singlet", "starts_relaxed": {"by the learned potential": 72, "by DFT, until clearly higher": 2}, "in_PBE0-D3(BJ)": {"bonds_to_the_centre": [{"ligand": "O", "count": 1, "distances_Å": {"W–O": 1.706}, "bond_order": 1.76, "relaxed_force_constant_N_per_m": 828, "ligand's_intrinsic_charge_e": -0.62}, {"ligand": "NEt2", "count": 4, "distances_Å": {"W–N": 1.996}, "bond_order": 0.88, "relaxed_force_constant_N_per_m": 304, "ligand's_intrinsic_charge_e": -0.27}], "angles_degrees": {"N–W–N": [86, 87, 152], "N–W–O": [104]}, "centre's_charge_e": {"intrinsic": 1.68, "Bader": 2.75}, "dipole_moment_D": 2.56, "highest_filled_level_eV": -5.93, "orbital_gap_eV": 4.6, "zero_point_energy_kJ_per_mol": 1476.3, "entropy_at_298_K_J_per_mol_K": 763, "strongest_harmonic_infrared_bands_[cm⁻¹,km/mol]": [[574, 180], [1045, 284], [3012, 292], [3042, 227], [3118, 310]], "atoms_Å": "W 0.000 0.000 0.000; O 1.604 0.545 -0.202; C -2.080 -1.658 2.952; C -1.044 -0.547 2.889; N -0.039 -0.717 1.863; C 1.094 -1.518 2.317; C 2.161 -0.670 2.990; H -2.791 -1.473 3.760; H -2.640 -1.719 2.016; H -1.619 -2.632 3.131; H -0.547 -0.471 3.865; H -1.555 0.399 2.718; H 1.530 -2.036 1.461; H 0.745 -2.296 3.008; H 2.551 0.066 2.285; H 2.989 -1.293 3.335; H 1.757 -0.140 3.855; C 0.506 3.533 1.140; C -0.302 2.394 1.740; N -0.966 1.593 0.718; C -2.267 2.118 0.362; C -3.409 1.635 1.242; H 0.981 4.125 1.925; H -0.128 4.201 0.552; H 1.285 3.134 0.488; H 0.359 1.750 2.324; H -1.047 2.794 2.440; H -2.480 1.844 -0.670; H -2.230 3.215 0.401; H -3.516 0.550 1.177; H -4.352 2.088 0.928; H -3.249 1.894 2.291; C 2.251 -2.603 -1.496; C 0.813 -2.224 -1.808; N 0.054 -1.903 -0.604; C -0.551 -3.072 -0.004; C -1.917 -3.438 -0.563; H 2.759 -1.769 -1.010; H 2.296 -3.470 -0.832; H 2.793 -2.853 -2.411; H 0.320 -3.042 -2.349; H 0.803 -1.360 -2.476; H 0.125 -3.928 -0.133; H -0.645 -2.901 1.068; H -2.299 -4.340 -0.079; H -2.634 -2.632 -0.393; H -1.876 -3.629 -1.638; C 0.583 1.604 -3.338; C -0.593 1.691 -2.381; N -0.878 0.408 -1.746; C -1.780 -0.408 -2.528; C -3.257 -0.151 -2.271; H 0.397 0.872 -4.128; H 0.769 2.570 -3.813; H 1.483 1.306 -2.797; H -1.484 2.047 -2.914; H -0.377 2.432 -1.608; H -1.566 -1.456 -2.318; H -1.573 -0.246 -3.594; H -3.872 -0.788 -2.910; H -3.512 -0.366 -1.231; H -3.528 0.887 -2.476"}}, {"species": "WO(NEt2)3", "name": "tris(diethylamido)oxotungsten", "formula": "C12H30N3OW", "spin": "doublet", "⟨S²⟩_in_ωB97M-V": 0.753, "starts_relaxed": {"by the learned potential": 52, "by DFT, until clearly higher": 2}, "in_PBE0-D3(BJ)": {"bonds_to_the_centre": [{"ligand": "O", "count": 1, "distances_Å": {"W–O": 1.72}, "bond_order": 1.73, "relaxed_force_constant_N_per_m": 789, "ligand's_intrinsic_charge_e": -0.69}, {"ligand": "NEt2", "count": 3, "distances_Å": {"W–N": 1.954}, "bond_order": 0.97, "relaxed_force_constant_N_per_m": 358, "ligand's_intrinsic_charge_e": -0.26}], "angles_degrees": {"N–W–N": [101, 108], "N–W–O": [107, 113, 118]}, "centre's_charge_e": {"intrinsic": 1.5, "Bader": 2.43}, "centre's_intrinsic_spin_population": 0.89, "dipole_moment_D": 3.24, "highest_filled_level_eV": -4.39, "orbital_gap_eV": 3.53, "zero_point_energy_kJ_per_mol": 1102.2, "entropy_at_298_K_J_per_mol_K": 692, "strongest_harmonic_infrared_bands_[cm⁻¹,km/mol]": [[968, 144], [1189, 101], [2979, 220], [3123, 123], [3131, 169]], "atoms_Å": "W 0.000 0.000 0.000; O 0.207 1.702 0.137; C 1.462 0.421 3.295; C 0.980 -0.869 2.650; N -0.204 -0.712 1.808; C -1.440 -0.573 2.563; C -1.927 -1.875 3.182; H 0.710 0.846 3.961; H 1.689 1.170 2.533; H 2.363 0.240 3.884; H 0.771 -1.614 3.427; H 1.780 -1.286 2.034; H -1.325 0.185 3.348; H -2.209 -0.187 1.891; H -1.215 -2.270 3.908; H -2.081 -2.637 2.417; H -2.874 -1.715 3.703; C 0.937 -3.165 -1.897; C 1.368 -2.516 -0.591; N 1.498 -1.067 -0.669; C 2.680 -0.637 -1.389; C 2.955 0.847 -1.299; H -0.021 -2.755 -2.222; H 0.825 -4.244 -1.768; H 1.666 -3.000 -2.691; H 2.324 -2.944 -0.257; H 0.637 -2.755 0.188; H 2.607 -0.927 -2.447; H 3.542 -1.187 -0.985; H 2.154 1.439 -1.742; H 3.881 1.081 -1.826; H 3.057 1.167 -0.261; C -3.957 -0.889 -0.321; C -2.577 -1.466 -0.598; N -1.594 -0.489 -1.029; C -1.898 0.080 -2.332; C -0.718 0.789 -2.965; H -3.901 -0.085 0.416; H -4.622 -1.664 0.066; H -4.412 -0.482 -1.225; H -2.202 -1.959 0.300; H -2.664 -2.250 -1.366; H -2.229 -0.733 -2.994; H -2.739 0.782 -2.262; H -0.993 1.174 -3.948; H -0.392 1.637 -2.358; H 0.125 0.106 -3.098"}}, {"species": "NEt2", "name": "diethylaminyl radical", "formula": "C4H10N", "smiles": "CC[N]CC", "spin": "doublet", "⟨S²⟩_in_ωB97M-V": 0.754}], "run_times": ["search over shapes, conformers and spins, with the learned potential OrbMol-v2, 3 runs (15 to 62 atoms): 29 to 1,844 s each on 4 vCPUs (AMD EPYC).", "PBE0-D3(BJ) relaxations and vibrations, in the DFT code, 2 runs (47 to 62 atoms): 2,201 to 2,400 s each on 32 vCPUs (Intel Xeon).", "single points in four functionals, with PBE0's charges and bond orders, in the DFT code, 2 runs (47 to 62 atoms): 409 to 509 s each on 32 vCPUs (AMD EPYC).", "PBE0-D3(BJ) relaxations and vibrations, in the DFT code (15 atoms): 48 s on 4 vCPUs (AMD EPYC).", "single points in four functionals, with PBE0's charges and bond orders, in the DFT code (15 atoms): 64 s on 4 vCPUs (AMD EPYC).", "PBE0 single points without and with spin–orbit coupling, in the DFT code (62 atoms): 59 s on 32 vCPUs (AMD EPYC).", "PBE0 single points without and with spin–orbit coupling, in the DFT code (47 atoms): 310 s on 16 vCPUs (AMD EPYC).", "PBE0 single points without and with spin–orbit coupling, in the DFT code (15 atoms): 57 s on 4 vCPUs (AMD EPYC).", "PBE0-D3(BJ) single points of the two unrelaxed fragments, in the DFT code (47 atoms): 49 s on 16 vCPUs (AMD EPYC)."]}